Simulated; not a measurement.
{"formula": "SnIrSe", "space_group": "P2_1/c", "property": "lattice thermal conductivity", "of": {"temperature_K": 600}, "method": {"name": "the phonons' Boltzmann equation with three-phonon, four-phonon and isotope scattering, and wave-like tunnelling between branches, on forces from r²SCAN", "program": "The DFT code, phono3py 4.13 and FourPhonon 1.3, with our own scripts for the force constants", "known_error": "In our test of r²SCAN near 300 K on 44 crystals that are bonded in three dimensions, it lay typically 13% above single crystals' measured values and 50% above polycrystals', and one in ten was off by a factor of 2."}, "notes": ["The crystal is taken as perfectly ordered, and any mixing of its elements on one kind of site, as in a solid solution, would usually lower the conductivity, and greatly if their masses differ widely.", "The conductivity is a mean over directions, for the perfect lattice as it is at 0 K, whether or not that survives to this temperature.", "The force constants were fitted to the forces in 118 randomly displaced supercells, with Born charges found by perturbation theory with r²SCAN.", "The strongest bonds set the cubic forces' share, which says little of a loosely held atom.", "The carriers' medians are weighted by the heat that each mode carries, and that of the free path needn't be the product of the other two. These medians follow whichever modes still carry the heat, so more scattering can raise them.", "Branches are counted from the lowest at each wavevector.", "The phonons' mesh has 729 wavevectors, and a listed mode's share of the heat is that of all its equivalent wavevectors together. The modes nearest Γ also stand for the longer waves that the mesh misses, so their shares, and those of the lowest frequencies, depend on the mesh.", "Tunnelling between branches is in the conductivity, and is left out of the shares of the heat and of the medians.", "Wavevectors q are in the reciprocal axes of the conventional cell.", "The values leave out spin–orbit coupling."], "structure": {"cell": {"a": 6.439, "b": 6.377, "c": 6.473, "beta": 113.08}, "sites": [["Sn", "4e", 0.142, 0.1392, 0.3804], ["Ir", "4e", 0.2891, 0.5062, 0.3026], ["Se", "4e", 0.3486, 0.6306, 0.6852]], "relaxed_in": "r²SCAN", "starting_structure": "a calculated one from the Alexandria database"}, "values": {"conductivity_W_per_m_K": 6.8, "conductivity_by_axis_W_per_m_K": {"a": 6.9, "b": 6.8, "c": 6.8}, "isotopically_pure_conductivity_W_per_m_K": 6.9, "conductivity_in_100_nm_grains_W_per_m_K": 4.1, "conductivity_by_axis_within_one_100_nm_grain_W_per_m_K": {"a": 4.0, "b": 4.1, "c": 3.9}, "frequency_below_which_heat_is_carried_in_100_nm_grains_cm-1": {"50%": 70, "90%": 125}, "percent_of_heat_by_the_lowest_three_branches_in_100_nm_grains": 67, "lattice_thermal_diffusivity_mm2_per_s": 3.4, "isochoric_heat_capacity_MJ_per_m3_K": 2.01, "heat_carriers": {"median_free_path_nm": 51, "median_speed_km_per_s": 2.5, "median_lifetime_ps": 16, "percent_of_heat_capacity_that_carries_half_the_heat": 1.0}, "frequency_below_which_heat_is_carried_cm-1": {"50%": 52, "90%": 109}, "percent_of_heat_by_frequency_cm-1": {"0 to 20": 7, "20 to 40": 32, "40 to 60": 19, "60 to 80": 18, "80 to 100": 11, "100 to 120": 6, "120 to 140": 3, "over 140": 4}, "percent_of_heat_by_branch": {"1": 32, "2": 21, "3": 26, "4": 3, "5": 3, "6": 2, "7 to 36": 12}, "modes_that_carry_the_most_heat": [{"branch": 3, "at": "q = (1/9, 0, −1/9)", "equivalent_wavevectors": 2, "frequency_cm-1": 30, "speed_km_per_s": 4.2, "lifetime_ps": 110, "percent_of_heat": 2.5}, {"branch": 3, "at": "q = (0, 0, 1/9)", "equivalent_wavevectors": 2, "frequency_cm-1": 30, "speed_km_per_s": 4.7, "lifetime_ps": 91, "percent_of_heat": 2.5}, {"branch": 1, "at": "q = (0, 1/9, 0)", "equivalent_wavevectors": 2, "frequency_cm-1": 14, "speed_km_per_s": 2.4, "lifetime_ps": 290, "percent_of_heat": 2.2}, {"branch": 1, "at": "q = (1/9, 1/9, −1/9)", "equivalent_wavevectors": 4, "frequency_cm-1": 23, "speed_km_per_s": 2.5, "lifetime_ps": 150, "percent_of_heat": 2.0}, {"branch": 3, "at": "q = (0, 1/9, 0)", "equivalent_wavevectors": 2, "frequency_cm-1": 29, "speed_km_per_s": 4.9, "lifetime_ps": 66, "percent_of_heat": 2.0}, {"branch": 3, "at": "q = (1/9, 0, 0)", "equivalent_wavevectors": 2, "frequency_cm-1": 30, "speed_km_per_s": 4.8, "lifetime_ps": 61, "percent_of_heat": 1.8}, {"branch": 3, "at": "q = (0, 1/9, 1/9)", "equivalent_wavevectors": 4, "frequency_cm-1": 40, "speed_km_per_s": 4.6, "lifetime_ps": 35, "percent_of_heat": 1.6}, {"branch": 1, "at": "q = (1/9, 0, 0)", "equivalent_wavevectors": 2, "frequency_cm-1": 15, "speed_km_per_s": 2.4, "lifetime_ps": 210, "percent_of_heat": 1.6}], "heat_capacity_weighted_anharmonic_linewidth_percent_of_frequency": 1.0, "cubic_forces_at_classical_thermal_displacements_percent_of_harmonic": 20, "four_phonon_percent_of_heat_carrying_phonons_scattering": 4, "tunnelling_percent_of_conductivity": 2}, "ground_state": {"method": "r²SCAN", "program": "dft", "energy_above_hull_meV_per_atom": 11, "magnetic_order": "none"}, "notes_on_the_results": {"notes": ["The conductivity would be 5% higher without four-phonon scattering, and unchanged in the relaxation-time approximation.", "Our own correction for the longest sound waves, which phono3py's mesh samples poorly, gives 12% of the conductivity.", "The grains' walls are taken to scatter every phonon. The conductivity in grains includes 0.15 W/(m K) of tunnelling, which was calculated again with the walls' scattering added to the modes' widths. The values by axis within one grain include tunnelling.", "By the fitted force constants, the lowest optical mode at Γ is 83 cm⁻¹, with 56% of its kinetic energy on Sn, 25% on Ir and 20% on Se; and the lowest mode of the waves that double the cell, at q = (1/2, 0, 0), is 54 cm⁻¹, moving the atoms mostly along c, with 51% of its kinetic energy on Ir, 25% on Se and 24% on Sn. A mode can be low because its atoms are heavy, so these shares needn't show which atom is held most loosely.", "A separate calculation of its harmonic spectrum, by frozen waves, found no imaginary mode at its own wavevectors.", "The remaining notes are on the crystal's structure and ground state.", "At its size, the gap in r²SCAN is typically 20 to 40% too narrow, by our tests, and can be under half the real one."]}, "run_times": {"this_property": ["Drawing of randomly displaced supercells: 1 s on 4 vCPUs (Intel Xeon).", "r²SCAN single point, 116 runs: from 15 s (36 atoms, 2×2×2 k-mesh) to 7.9 min (60 atoms, 9 k-points) on 4 vCPUs, summing to 2.4 h.", "r²SCAN single point, 6 runs: from 12 s (48 atoms, 9 k-points) to 21 s (60 atoms, 6 k-points) on 16 vCPUs, summing to 91 s.", "r²SCAN DFPT permittivity and Born charges with their ground state (12 atoms, 96 k-points, 490-point k-mesh for the density and further k-points of its own for the field's response): 10 s on one H100 GPU.", "phono3py and FourPhonon, phonon Boltzmann transport with three-phonon scattering and randomly sampled four-phonon processes, after a fit of force constants to given forces (12 atoms, 729 three-phonon q-points): 7.2 min on 16 vCPUs (AMD EPYC).", "Together these used 12 vCPU-hours and 10 s of an H100."]}}